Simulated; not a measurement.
{"formula": "La2Rh3Ga2", "space_group": "Cmcm", "property": "relaxed structure and formation energy", "method": {"name": "r²SCAN", "program": "dft", "known_error": "On alloys and other crystals with few anions or none in our tests, it missed measured formation enthalpies by 0.05 eV per atom and volumes by 1.5% on average. Its competing phases and elements may have used any of our builds. Put on one zero, their energies agreed within 0.13 meV per atom in nine of ten, but about one magnetic run in fifty ended in another state."}, "notes": ["A learned potential took the relaxation's first steps, and DFT finished it. No distortion of lower symmetry was looked for, except any that an order of spins or orbitals brings, so the crystal may be unstable against one.", "The hull is built from a list of measured and predicted phases of these elements, in the same method. Most of those were relaxed by a learned potential and then loosely by DFT, which in a few left the potential's cell as it was.", "In our tests the cohesive energies of 22 transition metals missed by 0.4 eV per atom on average, and a compound carries its elements' errors in proportion.", "The states at the Fermi level are averaged over about 0.1 eV.", "A label such as La1 counts that element's sites, in the structure's order.", "The formation energy is relative to double hcp La, fcc Rh and α-Ga.", "Our list of phases has no other structure of this formula, so none was compared."], "values": {"formation_energy_eV_per_atom": -0.797, "energy_above_hull_meV_per_atom": 84, "cohesive_energy_eV_per_atom": 5.06, "band_gap_eV": 0.0, "states_at_fermi_level_per_eV_per_atom": 0.47, "unenhanced_sommerfeld_coefficient_mJ_per_K2_per_mol_of_atoms": 1.11, "density_g_per_cm3": 8.53, "volume_Å3_per_atom": 20.18, "magnetic_order": "none", "dimensions_of_bonding": 3, "is_polar": false, "nearest_neighbours_Å": {"Rh–Rh": 2.53, "Rh–Ga": 2.55, "La–Rh": 2.87}, "neighbours": {"La1": "9 Rh (1 at 2.87, 4 at 3.15 and 4 at 3.47 Å), 4 Ga at 3.44 Å and 3 La at 3.93 Å", "La2": "6 Rh (4 at 2.94 and 2 at 3.14 Å), 6 Ga (2 at 3.19 and 4 at 3.20 Å) and 3 La at 3.93 Å [2 more Rh at 3.91 Å]", "Rh1": "6 Ga (4 at 2.61 and 2 at 2.68 Å) and 3 La (1 at 2.87 and 2 at 3.14 Å)", "Rh2": "2 Rh at 2.53 and 2.66 Å, 1 Ga at 2.55 Å and 6 La (2 at 2.94, 2 at 3.15 and 2 at 3.47 Å)", "Ga": "4 Rh (1 at 2.55, 2 at 2.61 and 1 at 2.68 Å), 3 Ga (1 at 2.81 and 2 at 3.06 Å) and 5 La (1 at 3.19, 2 at 3.20 and 2 at 3.44 Å)"}, "lowest_mixture_of_other_formulas": [{"formula": "La2Rh3Ga", "space_group": "R-3m", "share_of_atoms": 0.429, "formation_energy_eV_per_atom": -0.864, "structure_is_from": "Alexandria"}, {"formula": "LaRh2Ga2", "space_group": "I4/mmm", "share_of_atoms": 0.357, "formation_energy_eV_per_atom": -0.9, "structure_is_from": "OQMD"}, {"formula": "LaRhGa", "space_group": "Pnma", "share_of_atoms": 0.214, "formation_energy_eV_per_atom": -0.883, "structure_is_by_analogy": true}], "energy_above_that_mixture_meV_per_atom": 84}, "structure": {"cell": {"a": 4.252, "b": 18.218, "c": 7.294}, "sites": [["La", "4c", 0, 0.0677, 0.25], ["La", "4c", 0, 0.8518, 0.25], ["Rh", "4c", 0, 0.2251, 0.25], ["Rh", "8f", 0, 0.4361, 0.0678], ["Ga", "8f", 0, 0.3057, 0.5573]], "relaxed_in": "r²SCAN", "before_relaxation": {"source": "a calculated one from the Alexandria database", "space_group": "Cmcm", "cell": {"a": 4.244, "b": 18.44, "c": 7.341}, "sites": [["La", "4c", 0, 0.066, 0.25], ["La", "4c", 0, 0.851, 0.25], ["Rh", "4c", 0, 0.2251, 0.25], ["Rh", "8f", 0, 0.4357, 0.066], ["Ga", "8f", 0, 0.3062, 0.5564]]}}, "notes_on_the_results": {"notes": ["No lower state came from starting with parallel or opposed spins."]}, "run_times": {"relaxation_and_ground_state": ["The learned potential PET-MAD, first guess at the structure, which DFT may not use (14 atoms): 12 s on 4 vCPUs (AMD EPYC).", "r²SCAN single point, 7 runs (14 atoms): from 24 s (120 k-points, light settings) to 59 s (120 k-points, spin-polarised, light settings) on 4 vCPUs (Intel Xeon), summing to 5.0 min.", "r²SCAN single point, 4 runs: from 16 s (14 atoms, 360 k-points) to 53 s (28 atoms, 60 k-points, spin-polarised, light settings) on 16 vCPUs (Intel Xeon), summing to 2.2 min.", "r²SCAN relaxation (14 atoms, 162 k-points, 7 steps): 30 s on 16 vCPUs (Intel Xeon).", "r²SCAN single point with band energies (14 atoms, 162 k-points, bands at 168 k-points): 34 s on 16 vCPUs (Intel Xeon).", "Together these used 73 vCPU-minutes."]}}